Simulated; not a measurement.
{"formula": "Cu2TiAl", "space_group": "P6_3/mmc", "property": "optical response and colour of a metal", "method": {"name": "r²SCAN", "program": "dft", "known_error": "In our tests on 21 metals, its reflectance near 633 nm missed the measured one by 4 percentage points in the median, but by 19 to 28 in copper, TiN and AuAl₂, and in an earlier test by 38 in VN."}, "notes": ["The spectrum is that of independent particles, without local fields or spin–orbit coupling. The free electrons' damping isn't calculated, but taken as 0.1 eV. The transitions between bands are smeared by 0.1 eV, and their lifetimes, which would smooth peaks and dips, are left out.", "A reflectance is a flat surface's at normal incidence, and the colour is that of its mirror reflection in daylight. They and ε are means over polarisations. The film is free-standing and has that mean ε, and the sunlight is AM1.5G. The sphere is far smaller than the wavelength, and a value for a range is a mean over photon energy.", "r²SCAN puts the filled d bands of Cu too high, so any transitions from them begin too low, in a true metal by some tenths of an eV.", "The lowest plasmon is taken as the first energy at which ε₁ rises through zero with an ε₂ under 2, or under 5 if that zero is sharp. The strongest peak of energy loss can lie far higher. Over 8 eV ε₁ often grazes zero, so the plasmon can be many eV wide, and another zero could have counted. Its energy hasn't been tested against measurement."], "structure": {"cell": {"a": 4.105, "c": 7.594}, "sites": [["Cu", "4f", "1/3", "2/3", 0.5888], ["Ti", "2c", "1/3", "2/3", 0.25], ["Al", "2a", 0, 0, 0]], "relaxed_in": "r²SCAN", "starting_structure": "a calculated one from the Open Quantum Materials Database"}, "values": {"unscreened_plasma_energy_of_free_electrons_eV": 3.25, "least_unscreened_plasma_energy_over_polarisations_eV": 3.04, "polarisation_of_plasmon_and_onset": "along c", "lowest_plasmon_eV": 14.12, "interband_onset_eV": null, "reflectance_percent": {"450 nm": 46, "550 nm": 51, "633 nm": 53, "650 nm": 53}, "permittivity_at_633_nm": {"ε1": 3.8, "ε2": 21}, "interband_ε2": {"0.5 eV": 20, "0.75 eV": 22, "1 eV": 24, "1.25 eV": 26, "1.5 eV": 21, "2 eV": 20, "3 eV": 13, "5 eV": 8.4}, "colour_CIELAB": {"L*": 77, "a*": -2, "b*": 4, "C*": 4}, "sunlight_absorbed_by_an_opaque_piece_percent": 48, "daylight_through_a_10_nm_film_percent": 22, "width_of_hyperbolic_range_eV": 0.0, "absorption_of_a_small_sphere_in_water_um2_per_um3": {"400 to 700 nm": 14, "700 to 1350 nm": 4.4}, "mean_interband_ε2_from_800_to_2500_nm": 23}, "ground_state": {"method": "r²SCAN", "program": "dft", "energy_above_hull_meV_per_atom": 57, "magnetic_order": "none"}, "notes_on_the_results": {"notes": ["The free electrons' plasma energy is 3.25 eV (3.0 across c and 3.6 along c). The plasmon is given for light polarised along c, where the crystal conducts best. That polarisation's ε₁ first rises through zero at 0.67 eV, but with an ε₂ of 23 that is too damped to count as a plasmon. The lowest zero that is sharp, or has little loss, is the plasmon at 14.12 eV.", "Up to 8 eV, the mean ε₂ of the transitions between bands has local peaks of 26 at 1.2 eV, 26 at 1.7 eV, 18 at 3.8 eV and 11 at 5.4 eV. For light polarised along c, the ε₂ of the transitions between bands is already over 1 at 0.3 eV, the lowest energy that is looked at, so no onset is given. A clear window, in which it stays under 1 just above the plasmon, is looked for only where the plasmon lies under 5 eV.", "At 633 nm, depending on the polarisation, it reflects 55% across c and 48% along c, a contrast of 7 points.", "Between 0.5 and 5 eV, a small sphere of it in water absorbs with its most prominent peak at 4.96 eV, where its cross-section for each volume is 61 μm² per μm³ and ε is −1.9 + 6.3i for the polarisation that absorbs most. The sphere's plasmon needs ε₁ near −3.5 and a small ε₂.", "From 5.27 eV to 5.69 eV, ε₁ is negative for one polarisation and positive for another, and that is the widest of several such stretches. But to count as hyperbolic it has to be larger in size than ε₂ in both, and no such range is 0.05 eV wide. Within that stretch it comes nearest at 5.44 eV, where ε is −2.8 + 12i across c and 2.3 + 10i along c.", "The remaining notes are on the crystal's structure and ground state.", "The crystal lies 57 meV per atom above another structure of this formula, a measured one (COD 1541231) in space group Fm-3m."]}, "run_times": {"this_property": ["r²SCAN single point with independent-particle optics (8 atoms, 726 k-points, 99 bands, k·p interpolation between the k-points): 80 s on 4 vCPUs (Intel Xeon)."]}}